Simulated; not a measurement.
{"formula": "CePt2AlSi", "space_group": "P4/nmm", "property": "magnetic ground state among collinear orders", "method": {"name": "r²SCAN", "program": "dft", "known_error": "On compounds of Ce, Yb and the actinides in our tests, it told rightly whether a magnet has a net moment or is an antiferromagnet in 29 of 41, and gave moments to 30 of 43 that have no magnetic order. Its competing phases and elements may have used any of our builds. Put on one zero, their energies agreed within 0.13 meV per atom in nine of ten, but about one magnetic run in fifty ended in another state."}, "notes": ["The moments are spins alone, and a site's is that within a sphere whose radius is about 0.4 of its atom's shortest bond.", "The values with spin–orbit coupling rest on a further run, with no atom moved and the spins started along c. All the others leave it out. A small change in Ce's spin doesn't show that the coupling matters little.", "r²SCAN leaves the 4f electron of trivalent Ce at the Fermi level, which can make an insulator a metal. A partly filled 4f shell has several states in r²SCAN, and a calculation can end in one that is up to 0.1 eV per atom above the lowest.", "r²SCAN can give a metal moments that are too large, or that the real one lacks, and can choose the wrong order.", "The moment on Ce is the spin alone, without the orbital moment, which opposes the spin and is usually larger."], "caution": "Some of these results are doubtful; see the notes after them.", "structure": {"origin_choice": 2, "cell": {"a": 4.254, "c": 10.161}, "sites": [["Ce", "2c", 0.25, 0.25, 0.2476], ["Pt", "2a", 0.75, 0.25, 0], ["Pt", "2c", 0.25, 0.25, 0.6391], ["Al", "2b", 0.75, 0.25, 0.5], ["Si", "2c", 0.25, 0.25, 0.8737]], "relaxed_in": "r²SCAN", "starting_structure": "a calculated one from the Open Quantum Materials Database"}, "values": {"magnetic_order": "antiferromagnetic", "kind_of_order_is_decided_in_this_method": true, "net_moment_μB_per_formula_unit": 0.0, "site_moments_μB": {"Ce": [0.86, -0.86]}, "with_spin_orbit": {"sizes_of_spin_moments_μB": {"Ce": 0.83}}, "without_it_on_the_same_k_points": {"sizes_of_spin_moments_μB": {"Ce": 0.86}}, "list_of_orders": [{"order": "the ground state's order (spins opposed in half of the Ce–Ce pairs at 4.26 Å, half at 5.86 Å and half at 5.93 Å)", "energy_meV_per_magnetic_atom": -8.5}, {"order": "spins opposed in all of the Ce–Ce pairs at 4.26 Å, half at 5.86 Å and half at 5.93 Å", "energy_meV_per_magnetic_atom": -4.7}, {"order": "spins opposed in none of the Ce–Ce pairs at 4.26 Å, all at 5.86 Å and all at 5.93 Å", "energy_meV_per_magnetic_atom": -3.3}, {"order": "spins opposed in none of the Ce–Ce pairs at 4.26 Å, all at 5.86 Å and none at 5.93 Å", "energy_meV_per_magnetic_atom": -2.0}, {"order": "parallel spins", "energy_meV_per_magnetic_atom": 0}]}, "ground_state": {"method": "r²SCAN", "program": "dft", "energy_above_hull_meV_per_atom": 0}, "notes_on_the_results": {"notes": ["By their coarse meshes of k-points, the list's energies can be several meV off.", "Spins are opposed in half of the Ce–Ce pairs at 4.25 Å and in half at 5.86 Å. The spins form (100) layers 2.1 Å apart, two up and two down.", "This is the lowest state found from seven collinear starts. The list's distances and energies, per Ce, are from rougher runs with fewer k-points, on the structure relaxed from parallel spins. With the two compared states relaxed and with the full k-points, this state lies 6.8 meV per Ce below parallel spins. The list leaves out further states, from +0.6 up."]}}